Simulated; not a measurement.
{"formula": "RbNa7Co2O6", "space_group": "C2/m", "property": "refractive index and optical absorption", "method": {"name": "r²SCAN by independent particles, moved to HSE06's gap, without excitons, local fields, phonons or spin–orbit coupling", "program": "dft", "known_error": "We have no test on magnets, and in our tests on 54 other crystals with direct gaps over 1.2 eV, it missed the refractive index measured below the gap by 3% on average."}, "notes": ["The onsets share the error of HSE06's gap. In our tests on 44 magnetic insulators of 3d metals, HSE06 missed the measured gap, mostly an edge of absorption, by 0.7 eV on average, and was usually too wide.", "The remaining notes are on the crystal's structure and ground state.", "r²SCAN can choose the wrong magnetic order, or give one to a crystal that really has none."], "caution": "Some of these results are doubtful; see the notes after them.", "structure": {"cell": {"a": 10.603, "b": 4.408, "c": 10.611, "beta": 91.56}, "sites": [["Rb", "2a", 0, 0, 0], ["Na", "2d", 0, 0.5, 0.5], ["Na", "4i", 0.1408, 0, 0.7193], ["Na", "4i", 0.2326, 0, 0.4056], ["Na", "4i", 0.2738, 0, 0.1066], ["Co", "4i", 0.4153, 0, 0.7626], ["O", "4i", 0.3095, 0, 0.8934], ["O", "4i", 0.3213, 0, 0.6062], ["O", "4i", 0.4181, 0, 0.2736]], "relaxed_in": "r²SCAN", "starting_structure": "a measured one from the Crystallography Open Database"}, "values": {"refractive_index_at_long_wavelengths": 1.74, "electronic_permittivity": 3.04, "refractive_index_at_589_nm": 1.81, "refractive_index_at_589_nm_by_polarisation": {"at 35° from a": 1.8, "at 3° from b": 1.81, "at 34° from c": 1.82}, "birefringence_at_long_wavelengths": 0.025, "birefringence_at_589_nm": 0.024, "abbe_number": null, "onset_of_direct_absorption_at_1_per_μm_eV": 3.06, "onset_above_band_gap_eV": 0.42, "onset_of_direct_absorption_at_10_per_μm_eV": 3.79, "direct_absorption_at_589_nm_per_μm": 0, "efficiency_of_an_ideal_solar_cell_0.5_μm_thick_by_direct_absorption_percent": 4.0}, "ground_state": {"method": "r²SCAN", "program": "dft", "energy_above_hull_meV_per_atom": 0, "magnetic_order": "antiferromagnetic"}, "notes_on_the_results": {"notes": ["Every transition is moved up by 1.42 eV, which makes the least direct gap 2.66 eV, as in HSE06. That is also its band gap, to within 0.02 eV.", "The transition across r²SCAN's least direct gap is forbidden or nearly so: its Kane energy 2|p|²/m is under 0.01 eV. No transition at that point up to 3.0 eV higher has a mean Kane energy of 1 eV.", "Direct absorption that is under 1 per μm, but can still matter in a thick piece, begins at the least direct gap of 2.66 eV.", "Some polarisation reaches 1 per μm at 3.03 eV, and at 3.54 eV all of them do, a spread of 0.51 eV.", "Up to 10 eV, the mean ε₂, smoothed, has peaks of 2.1 at 5.1 eV, 3.3 at 6.7 eV and 2.4 at 7.8 eV.", "The mean index rises by 0.0603 from 656 to 486 nm, for an Abbe number of 13.4, which doesn't count, since the crystal absorbs at or near those wavelengths.", "Sunlight (AM1.5G) offers 4.6 mA/cm² above the band gap of 2.64 eV, of which a film 500 nm thick on a mirror, with no reflection at its front, absorbs 1.9. With only the radiative loss of a perfect absorber with that gap, a film's efficiency would be 4.0%. That is as uncertain as the absorption near the edge.", "The shift exceeds the gap that it corrects, so the strength of the absorption near the edge is uncertain. Where that absorption is strong, the index is uncertain too, even at long wavelengths. In a magnet one shift for all transitions is crude, and those within an ion's own shell, which colour many such crystals, are missing.", "The remaining notes are on the crystal's structure and ground state.", "Without a U, the gap in r²SCAN of a compound with moments on an open d shell can be several times too narrow."]}, "run_times": {"this_property": ["HSE06 single point with band energies (32 atoms, 24 k-points, bands at 1 k-point, spin-polarised): 6.1 min on 32 vCPUs (AMD EPYC).", "r²SCAN single point with independent-particle optics, 2 runs (32 atoms, 90 k-points, spin-polarised): 97 s (1 k-point for the optics, 62 empty bands) and 42 min (123 empty bands) on 16 vCPUs (AMD EPYC).", "Together these used 15 vCPU-hours."]}}